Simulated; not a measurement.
{"formula": "Ti6AgIn5", "space_group": "Cmmm", "property": "Bader charges", "method": {"name": "r²SCAN, with Bader's analysis of the density", "program": "our DFT code", "known_error": "In our tests on over 100 crystals, our DFT code's and VASP's mean charges of an element differed by 0.01 e in the median, and by about 0.3 e at most, in perchlorates, where our DFT code's match a calculation with all the electrons."}, "notes": ["Sites are numbered by element in the order of the structure's list, and are given only where an element's atoms differ by 0.05 e or more.", "A Bader charge is not an oxidation state: in a salt it's usually smaller, and in an alloy it also counts how the atoms share the space.", "Our own script averages the atoms' charges, and gives any maximum of the density on a bond between two like atoms of a non-metal or metalloid to those atoms.", "Electrons between the atoms, as in an electride, count as an atom's unless the density has a maximum there.", "The remaining notes are on the crystal's structure and ground state.", "r²SCAN can give a metal moments that are too large, or that the real one lacks, and can choose the wrong order."], "values": {"mean_charges_e": {"Ti": 0.94, "Ag": -1.19, "In": -0.89}, "charges_of_unlike_sites_e": {"In1": -0.91, "In2": -0.86, "In3": -0.91}, "mean_basin_volumes_Å3": {"Ti": 13.7, "Ag": 22.9, "In": 24.5}}, "structure": {"cell": {"a": 4.185, "b": 12.563, "c": 8.664}, "sites": [["Ti", "4k", 0, 0, 0.2484], ["Ti", "8n", 0, 0.3343, 0.246], ["Ag", "2b", 0.5, 0, 0], ["In", "2c", 0.5, 0, 0.5], ["In", "4i", 0, 0.1603, 0], ["In", "4j", 0, 0.1669, 0.5]], "relaxed_in": "r²SCAN", "starting_structure": "a calculated one from the Alexandria database"}, "ground_state": {"method": "r²SCAN", "program": "our DFT code", "energy_above_hull_meV_per_atom": 0, "magnetic_order": "antiferromagnetic"}, "run_times": {"this_property": ["Our DFT code, r²SCAN single point with Bader charges (12 atoms, 400 k-points, spin-polarised): 67 s on 16 vCPUs (AMD EPYC)."]}}